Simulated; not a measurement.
{"formula": "Tl2ThBr6", "space_group": "P2_1/c", "property": "effective masses", "method": {"name": "r²SCAN+rVV10 without spin–orbit coupling or phonons, as the bare bands' conductivity masses, averaged over each edge's carriers at 300 K", "program": "The DFT code and BoltzTraP2 26.3.1"}, "notes": ["A carrier's mass is the harmonic mean over directions.", "The distance to the next band is the least at one k-point, among the states within 0.1 eV of the edge.", "In reality an actinide's 5f bands are much changed by spin–orbit coupling and by correlation, which are left out, so the figures for any edge that is made of them are only a rough guide.", "Coordinates of k are in the reciprocal axes of the conventional cell.", "The remaining notes are on the crystal's structure and ground state.", "Without spin–orbit coupling, the gap in r²SCAN+rVV10 of a halide of Tl or Pb is typically about 10% too narrow.", "With spin–orbit coupling a gap in r²SCAN+rVV10 is usually too narrow, so it needn't be nearer the real one than the gap without."], "caution": "Some of these results are doubtful; see the notes after them.", "structure": {"cell": {"a": 7.4, "b": 8.159, "c": 12.731, "beta": 123.93}, "sites": [["Tl", "4e", 0.2796, 0.0888, 0.7508], ["Th", "2a", 0, 0, 0], ["Br", "4e", 0.1616, 0.019, 0.2607], ["Br", "4e", 0.2293, 0.7009, 0.0467], ["Br", "4e", 0.3649, 0.1845, 0.0467]], "relaxed_in": "r²SCAN+rVV10", "starting_structure": "a calculated one from the Alexandria database"}, "values": {"electron_mass_mₑ": 8.2, "electron_masses_by_direction_mₑ": {"at 4° from c": 4.7, "at 4° from the normal to the bc plane": 13, "along b": 14}, "electron_density_of_states_mass_mₑ": 11, "effective_density_of_conduction_states_at_300_K_per_cm3": 8.7e+20, "conduction_bottom_at": "near k = (0.33, 0, 0)", "distance_to_the_next_conduction_band_eV": 0.0, "hole_mass_mₑ": 1.9, "hole_masses_by_direction_mₑ": {"at 4° from the normal to the ab plane": 1.1, "at 4° from a": 2.9, "along b": 3.0}, "hole_density_of_states_mass_mₑ": 2.9, "effective_density_of_valence_states_at_300_K_per_cm3": 1.3e+20, "valence_top_at": "near k = (0, 0.25, 0)", "distance_to_the_next_valence_band_eV": 0.0}, "ground_state": {"method": "r²SCAN+rVV10", "program": "dft", "energy_above_hull_meV_per_atom": 19, "magnetic_order": "none"}, "notes_on_the_results": {"notes": ["HSE06 puts the conduction bottom at zone-boundary point k = (0.5, 0, 0), so the electrons' masses may differ from these.", "The remaining notes are on the crystal's structure and ground state.", "The crystal's relaxation moved far from the starting structure.", "The crystal lies 19 meV per atom above another structure of this formula, one built by analogy with a form of In₂ThBr₆, in space group C2/c."], "on_the_method": {"known_error": "We have no test on bands as narrow as its electrons', whose masses depend strongly on the functional, and whose real carriers often hop as small polarons."}}, "run_times": {"this_property": ["r²SCAN+rVV10 single point with band energies, 5 runs (18 atoms, 18 k-points): from 12 s (bands at 32 k-points) to 46 s (bands at 320 k-points) on 16 vCPUs (Intel Xeon), summing to 3.1 min.", "r²SCAN+rVV10 single point with band energies (18 atoms, 18 k-points, bands at 2 k-points): 16 s on 4 vCPUs (Intel Xeon).", "BoltzTraP2, band interpolation and Boltzmann transport (18 atoms, 18 bands, 475 irreducible k-points): 4 s on 4 vCPUs (AMD EPYC).", "Together these used 52 vCPU-minutes."]}}